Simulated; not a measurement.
{"formula": "Sc6InBi", "space_group": "P4/mmm", "property": "magnetic moments under pressure", "method": {"name": "r²SCAN, from cells of slightly less and more volume with the shape and atoms relaxed, at 0 K", "program": "dft", "known_error": "In our tests of r²SCAN on three strongly magnetic metals, the net moment's fall with pressure was within 12% of the measured one in two of them, but three times too small in YFe₂, and in 29 crystals whose d ln m/d ln V was 1 or more, another meta-GGA found no magnetic order in half, and typically differed by a factor of two in the rest."}, "notes": ["The values leave out spin–orbit coupling.", "The remaining notes are on the crystal's structure and ground state.", "r²SCAN can give a metal moments that are too large, or that the real one lacks, and can choose the wrong order."], "structure": {"cell": {"a": 4.556, "c": 9.103}, "sites": [["Sc", "1a", 0, 0, 0], ["Sc", "1b", 0, 0, 0.5], ["Sc", "4i", 0, 0.5, 0.2431], ["In", "1c", 0.5, 0.5, 0], ["Bi", "1d", 0.5, 0.5, 0.5]], "relaxed_in": "r²SCAN", "starting_structure": "a calculated one from the Alexandria database"}, "values": {"log_moment_slope_with_log_volume": 0.38, "hydrostatic_bulk_modulus_GPa": 64.1}, "ground_state": {"method": "r²SCAN", "program": "dft", "energy_above_hull_meV_per_atom": 49, "magnetic_order": "ferromagnetic"}, "notes_on_the_results": {"notes": ["With 2% less and more volume (steps of 0.02 in ln V), and the shape and atoms relaxed, in the same magnetic order, the pressure changes by +1.33 and −1.23 GPa, which is a bulk modulus of 64.1 GPa. Each 1% of volume changes a by 0.33% and c by 0.34%.", "The integral of the spin density's size, which is 0.71 μB per atom, changes by −0.77% when squeezed and by +0.73% when stretched, so d ln m/d ln V is 0.38. The net moment changes by −0.033 and +0.030 μB per formula unit."]}, "run_times": {"this_property": ["r²SCAN relaxation in a fixed cell, 5 runs (8 atoms, 486 k-points, spin-polarised): from 10 s (1 step) to 53 s (3 steps) on 16 vCPUs, summing to 2.4 min."]}}